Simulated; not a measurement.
{"formula": "Y5PdSe4", "space_group": "C2/m", "property": "relaxed structure and formation energy", "method": {"name": "r²SCAN", "program": "dft", "known_error": "On compounds other than oxides and halides in our tests, it missed measured formation enthalpies by 0.06 eV per atom and volumes by 1.6% on average. Its competing phases and elements may have used any of our builds. Put on one zero, their energies agreed within 0.13 meV per atom in nine of ten, but about one magnetic run in fifty ended in another state."}, "notes": ["A learned potential took the relaxation's first steps, and DFT finished it. No distortion of lower symmetry was looked for, except any that an order of spins or orbitals brings, so the crystal may be unstable against one.", "The hull is built from a list of measured and predicted phases of these elements, in the same method. Most of those were relaxed by a learned potential and then loosely by DFT, which in a few left the potential's cell as it was.", "In our tests the cohesive energies of 22 transition metals missed by 0.4 eV per atom on average, and a compound carries its elements' errors in proportion.", "The states at the Fermi level are averaged over about 0.1 eV.", "A label such as Y1 counts that element's sites, in the structure's order.", "The formation energy is relative to hcp Y (ferromagnetic in r²SCAN, unlike the real metal; the moments lower that metal by about 40 meV per Y atom), fcc Pd (ferromagnetic in r²SCAN, unlike the real metal; the moments lower that metal by about 10 meV per Pd atom) and trigonal Se.", "Our list of phases has no other structure of this formula, so none was compared."], "structure": {"cell": {"a": 13.757, "b": 4.018, "c": 10.121, "beta": 119.97}, "sites": [["Y", "2a", 0, 0, 0], ["Y", "4i", 0.1957, 0, 0.7922], ["Y", "4i", 0.407, 0, 0.5958], ["Pd", "2c", 0, 0, 0.5], ["Se", "4i", 0.1963, 0, 0.2993], ["Se", "4i", 0.3957, 0, 0.0912]], "relaxed_in": "r²SCAN", "before_relaxation": {"source": "a calculated one from the Alexandria database", "space_group": "C2/m", "cell": {"a": 13.795, "b": 4.031, "c": 10.151, "beta": 120.06}, "sites": [["Y", "2a", 0, 0, 0], ["Y", "4i", 0.1973, 0, 0.7953], ["Y", "4i", 0.4057, 0, 0.597], ["Pd", "2c", 0, 0, 0.5], ["Se", "4i", 0.1974, 0, 0.3], ["Se", "4i", 0.3967, 0, 0.0932]]}}, "values": {"formation_energy_eV_per_atom": -1.8, "energy_above_hull_meV_per_atom": 16, "cohesive_energy_eV_per_atom": 5.28, "band_gap_eV": 0.0, "states_at_fermi_level_per_eV_per_atom": 0.5, "unenhanced_sommerfeld_coefficient_mJ_per_K2_per_mol_of_atoms": 1.18, "density_g_per_cm3": 5.94, "volume_Å3_per_atom": 24.23, "magnetic_order": "none", "dimensions_of_bonding": 3, "is_polar": false, "nearest_neighbours_Å": {"Y–Pd": 2.8, "Y–Se": 2.88}, "neighbours": {"Y1": "6 Se at 2.88 Å [YSe₆ octahedron]", "Y2": "1 Pd at 2.83 Å and 5 Se (1 at 2.90 and 4 at 2.91 Å)", "Y3": "2 Pd at 2.80 Å and 4 Se (3 at 2.95 and 1 at 2.97 Å)", "Pd": "6 Y (4 at 2.80 and 2 at 2.83 Å) [octahedron]", "Se1": "6 Y (1 at 2.88, 2 at 2.91 and 3 at 2.95 Å)", "Se2": "6 Y at 2.88 to 2.97 Å"}, "shortest_distances_of_other_pairs_Å": {"Y–Y": 3.91}, "lowest_mixture_of_other_formulas": [{"formula": "Y6PdSe5", "space_group": "C2/m", "share_of_atoms": 0.96, "formation_energy_eV_per_atom": -1.854, "structure_is_from": "Alexandria"}, {"formula": "YPd", "space_group": "Cmcm", "share_of_atoms": 0.04, "formation_energy_eV_per_atom": -0.921, "structure_is_from": "the Materials Project"}], "energy_above_that_mixture_meV_per_atom": 16}, "notes_on_the_results": {"notes": ["Through its 6 Se, Y1 shares edges with 12 Y, and corners with 6 Y (Y–Se–Y 176°). Through its 5 Se, Y2 shares edges with 8 Y, and corners with 9 Y (Y–Se–Y 85 to 178°). Through its 4 Se, Y3 shares edges with 5 Y, and corners with 10 Y (Y–Se–Y 85 to 178°). That count leaves out Pd.", "The relaxed crystal is itself among the listed phases, one from Alexandria.", "No lower state came from starting with parallel or opposed spins."]}, "run_times": {"relaxation_and_ground_state": ["The learned potential PET-MAD, first guess at the structure, which DFT may not use (10 atoms): 16 s on 4 vCPUs (AMD EPYC).", "r²SCAN single point, 3 runs (10 atoms): from 11 s (144 k-points, light settings) to 27 s (48 k-points, spin-polarised) on 4 vCPUs (AMD EPYC), summing to 52 s.", "r²SCAN single point, 9 runs: from 6 s (10 atoms, 144 k-points, spin-polarised, light settings) to 26 s (20 atoms, 72 k-points, spin-polarised, light settings) on 16 vCPUs, summing to 2.1 min.", "r²SCAN relaxation (10 atoms, 180 k-points, 5 steps): 12 s on 16 vCPUs (AMD EPYC).", "r²SCAN single point with band energies (10 atoms, 200 k-points, bands at 239 k-points): 15 s on 16 vCPUs (AMD EPYC).", "Together these used 46 vCPU-minutes."]}}